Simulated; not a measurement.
{"formula": "Rb2Pt3S4", "space_group": "Fmmm", "property": "point defect", "of": {"defect": "Sr on Rb's site"}, "method": {"name": "HSE06 supercell at one k-point, with the atoms held where r²SCAN+rVV10 left them after a search in PBEsol, and corrected for its size", "program": "VASP 6.6.1, with our DFT code for the band gap and the permittivities, and pydefect 0.10.1 for the correction"}, "notes": ["Charges from +1 to −1 were calculated, in a supercell of 54 atoms whose images lie 10.9 Å apart. There, at one mean-value k-point, away from Γ, VASP relaxed ten defect structures with PBEsol, and then, with r²SCAN+rVV10, the best at each charge that the defect held. A relaxation stops, often at its first step in the second functional, once it is predicted to gain under 4 meV more in the first or 8 meV in the second, and that gain is counted. One that runs out of steps may have up to 50 meV left. The size correction (after Kumagai and Oba) uses a static permittivity of 6.9 to 10.1 by axis.", "Only the nearest neighbours are listed, so longer bonds may be left out.", "The remaining notes are on the crystal's structure and ground state.", "The gap in r²SCAN+rVV10 is typically 20 to 30% too narrow, by our tests."], "caution": "Some of these results are doubtful; see the notes after them.", "structure": {"cell": {"a": 6.344, "b": 10.894, "c": 12.715}, "sites": [["Rb", "8i", 0, 0, 0.3479], ["Pt", "4a", 0, 0, 0], ["Pt", "8e", 0.25, 0.25, 0], ["S", "16m", 0, 0.1671, 0.1172]], "relaxed_in": "r²SCAN+rVV10", "starting_structure": "a measured one from the Crystallography Open Database"}, "values": {"host_band_gap_eV": 2.37, "stable_charges": [1, 0], "further_charges_may_be_stable": true, "transition_levels": [{"charges": "+1/0", "above_valence_band_eV": null, "below_conduction_band_eV": null}]}, "ground_state": {"method": "r²SCAN+rVV10", "program": "our DFT code", "energy_above_hull_meV_per_atom": 16, "magnetic_order": "none"}, "notes_on_the_results": {"notes": ["VASP then ran HSE06 on two of the defect's structures and on the perfect cell, with the atoms held. Those are the states that were stable in r²SCAN or might become so, and the hybrid hasn't tested any other charge. The valence-band top is the perfect cell's highest level, moved by r²SCAN's step from its k-point to the true top, and the gap of 2.4 eV is HSE06's by our DFT code. These values leave out spin–orbit coupling, which narrows the ground state's gap by 0.02 eV.", "As the Fermi level rises through the gap, the defect's charge goes from +1 to 0. (+1/0) isn't settled: at a charge of 0, the study in r²SCAN, with self-interaction taken out, traps its electron, and the hybrid binds it less than that study does, and by under 0.6 eV if at all, on a structure from that study. It isn't known whether the defect can turn negative.", "Counting from the valence-band top, the study from r²SCAN+rVV10's energies, in the same gap, has (+1/0) at 2.00 eV. That study's energy at a charge of 0 isn't plain r²SCAN's, whose self-interaction tends to spread a carrier. The trapped electron's energy is taken from its orbital, as calculated in the same structure without that carrier. Not all of that study's levels are settled.", "At a charge of +1, it has 6 Pt at 3.48 to 3.51 Å, 8 S at 3.50 to 3.66 Å and 3 Rb at 3.87 to 4.25 Å, where Rb had 8 S at 3.45 to 3.68 Å, 6 Pt at 3.70 Å and 3 Rb at 3.87 to 4.03 Å.", "With self-interaction taken out, the study in r²SCAN traps an electron 0.36 eV from the conduction-band bottom, at a charge of 0. Methods can differ by half an eV or more on such a carrier, even on one structure.", "At a charge of −1 the extra electrons spread widely from each of the search's usual starting structures that settled in PBEsol, whose conduction band lies too low. So four distorted starting structures were relaxed again at a k-point where that band lies 0.19 eV higher. None gave a settled structure with those electrons localised in the gap. A DX centre isn't ruled out.", "These further numbers aren't settled. A state at a charge of 0 isn't counted, since a carrier is bound less than in r²SCAN with its self-interaction taken out. If it is counted, then by HSE06's own states, at +1 and 0, (+1/0) lies 0.11 eV below the conduction-band bottom.", "No starting structure put a second electron into the first one's distortion, so a state with two may lie lower than any here, which would deepen its level or add one.", "Another form of this crystal is 1 meV per atom lower, so this one may be unstable to a distortion that this supercell can't hold."], "on_the_method": {"known_error": "Twenty donors' levels were 0.13 eV from measured ones on average, but the eight deeper than 0.1 eV were 0.3 off and the worst 1.2."}}, "run_times": {"this_property": ["Our DFT code, r²SCAN single point, 2 runs (9 atoms): 6 s (45 k-points) and 10 s (180 k-points) on 4 vCPUs (AMD EPYC).", "Our DFT code, r²SCAN single point with band energies, 3 runs (9 atoms, 45 k-points): from 6 s (bands at 15 k-points) to 13 s (bands at 60 k-points) on 4 vCPUs (AMD EPYC), summing to 27 s.", "Our DFT code, HSE06 single point with band energies (9 atoms, 45 k-points, bands at 6 k-points): 73 s on 16 vCPUs (Intel Xeon).", "Our DFT code, r²SCAN single point with band energies (9 atoms, 5×5×5 k-mesh, bands at 4 k-points): 12 s on 4 vCPUs (Intel Xeon).", "Our DFT code, r²SCAN DFPT Γ-point phonons, permittivity and Born charges with their ground state (9 atoms, 105 k-points, further k-points of its own for the field's response): 27 s on 16 vCPUs (AMD EPYC).", "pydefect, finite-size charge corrections, 13 runs: 2 to 4 s each on 4 vCPUs (AMD EPYC), summing to 37 s.", "Its runs, timed or not, include those on the perfect crystal, and the semilocal search for the defect's structures."]}}